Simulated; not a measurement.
{"formula": "Sc6CoAs2", "space_group": "P-62m", "property": "magnetic ground state among collinear orders", "method": {"name": "r²SCAN", "program": "dft", "known_error": "On metals of V to Ni other than oxides and halides in our tests, it told rightly whether a magnet has a net moment or is an antiferromagnet in 82 of 96, made strong magnets' net moments 14% too large on average, and gave moments to 13 of 22 that have no magnetic order. Its competing phases and elements may have used any of our builds. Put on one zero, their energies agreed within 0.13 meV per atom in nine of ten, but about one magnetic run in fifty ended in another state."}, "notes": ["The moments are spins alone, and a site's is that within a sphere whose radius is about 0.4 of its atom's shortest bond.", "A label such as Sc1 counts that element's sites, in the structure's order.", "The polarisation is averaged over about 0.1 eV.", "Moments that are too large can reverse the polarisation's sign, as they do in iron.", "r²SCAN puts the magnetic metals Cr, Fe and Co too low in energy beside many of their compounds, so one that has been made can seem unstable, most of all where that element is among its competing phases.", "In our tests r²SCAN made most magnetic metals' net moments too large, a few by over half. A weak moment can be several times too large, and even a large one may not be real."], "caution": "Some of these results are doubtful; see the notes after them.", "values": {"magnetic_order": "ferromagnetic", "kind_of_order_is_decided_in_this_method": true, "net_moment_μB_per_formula_unit": 3.61, "magnetisation_T": 0.24, "site_moments_μB": {"Sc1": 0.35, "Sc2": 0.15, "Co": 0.93}, "spin_polarisation_at_fermi_level_percent": 49, "list_of_orders": [{"order": "parallel spins", "energy_meV_per_magnetic_atom": 0}, {"order": "spins opposed in none of the Sc1–Sc1 pairs at 3.79 Å, none of the Co–Co pairs at 3.79 Å, all of the Co–Sc1 pairs at 6.40 Å and 2/3 of the Co–Co pairs at 7.35 Å (0.3 μB on only 1/3 of the Sc)", "energy_meV_per_magnetic_atom": 114}, {"order": "spins opposed in half of the Sc1–Sc1 pairs at 3.79 Å, half of the Co–Co pairs at 3.79 Å, none of the Co–Sc1 pairs at 6.40 Å and none of the Co–Co pairs at 7.35 Å (0.2 μB on Sc)", "energy_meV_per_magnetic_atom": 169}]}, "structure": {"cell": {"a": 7.345, "c": 3.794}, "sites": [["Sc", "3f", 0.405, 0, 0], ["Sc", "3g", 0.7556, 0, 0.5], ["Co", "1a", 0, 0, 0], ["As", "2d", "1/3", "2/3", 0.5]], "relaxed_in": "r²SCAN", "starting_structure": "a calculated one from the Open Quantum Materials Database"}, "ground_state": {"method": "r²SCAN", "program": "dft", "energy_above_hull_meV_per_atom": 3}, "notes_on_the_results": {"notes": ["By their coarse meshes of k-points, the list's energies can be several meV off.", "This is the lowest state found from 11 collinear starts. The list's distances and energies, per Co, are from rougher runs with fewer k-points, on the structure relaxed from parallel spins. With the two compared states relaxed and with the full k-points, the best other state lies 104 meV per Co higher. Most of the moment lies outside the spheres of the atoms that count as magnetic, so these energies aren't couplings between those atoms' spins. The list leaves out further states, from +250 up."]}}